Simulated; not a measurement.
{"formula": "PbCdO3", "space_group": "Pnma", "property": "relaxed structure and formation energy", "method": {"name": "r²SCAN", "program": "dft", "known_error": "On oxides and halides in our tests, it missed measured formation enthalpies by 0.07 eV per atom and volumes by 1% on average. Its competing phases and elements may have used any of our builds. Put on one zero, their energies agreed within 0.13 meV per atom in nine of ten, but about one magnetic run in fifty ended in another state."}, "notes": ["A learned potential took the relaxation's first steps, and DFT finished it. No distortion of lower symmetry was looked for, except any that an order of spins or orbitals brings, so the crystal may be unstable against one.", "The values with spin–orbit coupling rest on a further run, with no atom moved. All the others leave it out. In our tests on four compounds of Pb, formation energies lay 0.12 eV per atom below measured enthalpies on average without the coupling, and 0.03 below with it.", "The hull is built from a list of measured and predicted phases of these elements, in the same method. Most of those were relaxed by a learned potential and then loosely by DFT, which in a few left the potential's cell as it was.", "Without spin–orbit coupling, which lowers free atoms of Tl, Pb, Bi and Po, the cohesive energy is too high.", "A label such as O1 counts that element's sites, in the structure's order.", "The formation energy is relative to fcc Pb, hcp Cd and O₂ molecules.", "The gap of an oxide of Zn, Cd, In or tetravalent Sn in r²SCAN is often half the real one."], "caution": "Some of these results are doubtful; see the notes after them.", "structure": {"cell": {"a": 5.763, "b": 8.224, "c": 5.644}, "sites": [["Pb", "4a", 0, 0, 0], ["Cd", "4c", 0.0494, 0.25, 0.4902], ["O", "4c", 0.4245, 0.25, 0.6274], ["O", "8d", 0.1881, 0.5698, 0.684]], "relaxed_in": "r²SCAN", "before_relaxation": {"source": "a calculated one from the Materials Cloud three-dimensional crystals database, as copied in the data set Massive Atomic Diversity", "space_group": "Pnma", "cell": {"a": 5.768, "b": 8.242, "c": 5.646}, "sites": [["Pb", "4a", 0, 0, 0], ["Cd", "4c", 0.0502, 0.25, 0.4888], ["O", "4c", 0.4198, 0.25, 0.632], ["O", "8d", 0.189, 0.5735, 0.6851]]}}, "values": {"formation_energy_eV_per_atom": -1.098, "energy_above_hull_meV_per_atom": 26, "cohesive_energy_eV_per_atom": 3.58, "band_gap_eV": 0.17, "gap_is_direct": false, "least_direct_gap_eV": 0.19, "density_g_per_cm3": 9.13, "volume_Å3_per_atom": 13.37, "magnetic_order": "none", "formation_energy_with_spin_orbit_eV_per_atom": -1.045, "band_gap_with_spin_orbit_eV": 0.18, "least_direct_gap_with_spin_orbit_eV": 0.18, "dimensions_of_bonding": 3, "is_polar": false, "nearest_neighbours_Å": {"Pb–O": 2.15, "Cd–O": 2.24}, "neighbours": {"Pb": "6 O (2 at 2.15, 2 at 2.16 and 2 at 2.22 Å) [PbO₆ octahedron, angles 86 to 94°]", "Cd": "8 O (4 at 2.24 to 2.30 and 4 at 2.73 to 2.96 Å)", "O1": "2 Pb at 2.22 Å and 2 Cd at 2.27 and 2.30 Å", "O2": "2 Pb at 2.15 and 2.16 Å and 3 Cd (1 at 2.24, 1 at 2.73 and 1 at 2.96 Å)"}, "shortest_distances_of_other_pairs_Å": {"Pb–Cd": 3.31, "Cd–Cd": 3.96}, "lowest_mixture_of_other_formulas": [{"formula": "PbCd2O4", "space_group": "Pbam", "share_of_atoms": 0.7, "formation_energy_eV_per_atom": -1.175, "structure_is_from": "the Materials Project"}, {"formula": "PbO2", "space_group": "P4_2/mnm", "share_of_atoms": 0.3, "formation_energy_eV_per_atom": -0.964, "structure_is_from": "the Materials Project"}], "energy_above_that_mixture_meV_per_atom": 14}, "notes_on_the_results": {"notes": ["With a gap as narrow as this crystal's, r²SCAN can put the wrong valley lowest, as it does in Ge.", "Through its 6 O, Pb shares faces with 2 Cd, edges with 4 Cd, and corners with 6 Pb (Pb–O–Pb 136 to 138°) and 2 Cd. Through its 8 O, Cd shares faces with 2 Pb, edges with 4 Pb and 4 Cd, and corners with 2 Pb and 6 Cd.", "The crystal lies 26 meV per atom above another structure of this formula, one built by analogy with a form of CdSnO₃, in space group R-3. That structure has a formation energy of −1.124 eV per atom and 14.0 Å³ per atom, and is listed with 10 atoms in its primitive cell. On its own mesh of k-points, that structure's gap is 0.3 eV in r²SCAN (a full calculation, which looks between those k-points, may find it up to 1 eV narrower, or closed).", "The relaxed crystal is itself among the listed phases, one built by analogy.", "No moments survive from a start with parallel spins.", "The band gap is indirect, from a point near k = (0, 0.12, 0) to Γ. At their nearest, the two edges' k-points lie 0.09 Å⁻¹ apart. The least direct gap lies at Γ. Here k is in the reciprocal axes of the conventional cell.", "Spin–orbit coupling changes the gap by at most a third, and on average narrows the direct gaps by under a third of the least one, so the bands are taken not to be inverted by it."]}, "run_times": {"relaxation_and_ground_state": ["r²SCAN single point, 5 runs (20 atoms): from 10 s (54 k-points, light settings) to 22 s (36 k-points, spin-polarised) on 4 vCPUs (AMD EPYC), summing to 84 s.", "r²SCAN single point (20 atoms, 192 k-points): 12 s on 16 vCPUs (AMD EPYC).", "r²SCAN relaxation (20 atoms, 72 k-points, 5 steps): 9 s on 16 vCPUs (AMD EPYC).", "r²SCAN single point with band energies (20 atoms, 90 k-points, bands at 114 k-points): 14 s on 16 vCPUs (AMD EPYC).", "r²SCAN single point with band energies, 2 runs (20 atoms, 90 k-points): 18 s (bands at 11 k-points) and 21 s (bands at 7 k-points) on 4 vCPUs (AMD EPYC).", "r²SCAN+SOC single point with band energies, 2 runs (20 atoms, 54 k-points): 20 s (bands at 14 k-points) and 26 s (with a search for the band edges over many further k-points) on 16 vCPUs (AMD EPYC).", "Together these used 30 vCPU-minutes."]}}